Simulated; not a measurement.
{"formula": "SrEuZrTiO6", "space_group": "F-43m", "property": "band gap", "method": {"name": "HSE06, without phonons or spin–orbit coupling", "program": "our DFT code", "known_error": "In our tests on three rock-salt chalcogenides of divalent europium, HSE06's gap was 1 to 1.5 eV narrower than the measured one, and we have no test on its other compounds."}, "notes": ["With divalent europium this gap depends on the code: VASP's is usually about 0.3 eV narrower than our DFT code's.", "HSE06 with spin–orbit coupling isn't set up here for magnets.", "The remaining notes are on the crystal's structure and ground state.", "r²SCAN can make the volume of a compound of divalent Eu 5% too small.", "r²SCAN can choose the wrong magnetic order in a metal."], "caution": "The crystal's structure or ground state is in some doubt; see the notes after the results.", "values": {"band_gap_eV": 1.49, "gap_type": "direct", "valence_top_at": "Γ", "conduction_bottom_at": "Γ", "least_direct_gap_eV": 1.49, "band_gap_with_spin_orbit_eV": null}, "structure": {"cell": {"a": 8.042}, "sites": [["Sr", "4a", 0, 0, 0], ["Eu", "4b", 0.5, 0.5, 0.5], ["Zr", "4c", 0.25, 0.25, 0.25], ["Ti", "4d", 0.75, 0.75, 0.75], ["O", "24g", 0.5072, 0.25, 0.25]], "relaxed_in": "r²SCAN", "starting_structure": "a calculated one from the Materials Project"}, "ground_state": {"method": "r²SCAN", "program": "our DFT code", "energy_above_hull_meV_per_atom": 51, "band_gap_eV": 0.0, "magnetic_order": "ferromagnetic", "kind_of_order_is_decided_in_this_method": false}, "notes_on_the_results": {"notes": ["Both edges belong to the majority spin.", "The structure was relaxed as a metal's, since r²SCAN leaves it no gap.", "The remaining notes are on the crystal's structure and ground state.", "The magnetic order is undecided, since the lowest states are too close to rank with confidence.", "r²SCAN puts europium's filled 4f states too high, which often closes a gap, and then makes its magnetic order unreliable. In that functional the crystal's electrons nearly fill whole bands, so the real one may well be a semiconductor."]}, "run_times": {"this_property": ["Our DFT code, HSE06 single point with band energies (10 atoms, 5×5×5 k-mesh, bands at 5 k-points, spin-polarised): 40 s on 16 vCPUs (Intel Xeon)."]}}